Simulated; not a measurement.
{"formula": "CsCuICl6", "space_group": "P1", "property": "effective masses", "method": {"name": "r²SCAN+rVV10 without spin–orbit coupling or phonons, as the bare bands' conductivity masses, averaged over each edge's carriers at 300 K", "program": "The DFT code and BoltzTraP2 26.3.1"}, "notes": ["A carrier's mass is the harmonic mean over directions.", "The distance to the next band is the least at one k-point, among the states within 0.1 eV of the edge.", "A density-of-states mass is that of one band with both spins which would hold as many carriers.", "The moments are held in their order, which a real crystal may have lost at 300 K. Another order, even of nearly the same energy, can halve or double a heavy mass.", "Values are capped at 50 mₑ. A heavier mass is only rough, and the interpolation's noise can make it far too light.", "Coordinates of k are in the reciprocal axes of the conventional cell.", "The remaining notes are on the crystal's structure and ground state.", "Without a U, the gap in r²SCAN+rVV10 of a compound with moments on an open d shell can be several times too narrow.", "r²SCAN+rVV10 can choose the wrong magnetic order, or give one to a crystal that really has none."], "caution": "Some of these results are doubtful; see the notes after them.", "values": {"electron_mass_mₑ": 19, "electron_masses_by_direction_mₑ": {"at 5° from b": 12, "at 16° from [111]": 18, "at 18° from [10−1]": "over 50"}, "electron_density_of_states_mass_mₑ": 9.3, "effective_density_of_conduction_states_at_300_K_per_cm3": 7.1e+20, "conduction_bottom_at": "zone-boundary point k = (0.5, 0, −0.5)", "distance_to_the_next_conduction_band_of_its_spin_eV": 1.05, "distance_to_the_conduction_bottom_of_the_other_spin_eV": 1.08, "hole_mass_mₑ": 5.2, "hole_masses_by_direction_mₑ": {"at 12° from the normal to the ab plane": 2.5, "at 13° from b": 9.4, "at 7° from the normal to the bc plane": 14}, "hole_density_of_states_mass_mₑ": 4.1, "effective_density_of_valence_states_at_300_K_per_cm3": 2.1e+20, "valence_top_at": "near k = (0.14, 0.45, −0.48)", "distance_to_the_next_valence_band_of_its_spin_eV": 0.25, "distance_to_the_valence_top_of_the_other_spin_eV": 0.19}, "structure": {"cell": {"a": 6.016, "b": 5.697, "c": 8.446, "alpha": 91.54, "beta": 92.7, "gamma": 109.96}, "sites": [["Cs", "1a", 0, 0, 0], ["Cu", "1a", 0.5375, 0.2244, 0.7649], ["I", "1a", 0.4609, 0.5763, 0.4342], ["Cl", "1a", 0.1145, 0.5391, 0.2593], ["Cl", "1a", 0.2432, 0.1481, 0.565], ["Cl", "1a", 0.4257, 0.8306, 0.829], ["Cl", "1a", 0.6925, 0.9823, 0.3453], ["Cl", "1a", 0.6411, 0.3794, 1.011], ["Cl", "1a", 0.8, 0.5455, 0.6387]], "relaxed_in": "r²SCAN+rVV10", "starting_structure": "a calculated one from the Alexandria database"}, "ground_state": {"method": "r²SCAN+rVV10", "program": "dft", "energy_above_hull_meV_per_atom": 72, "magnetic_order": "ferromagnetic", "kind_of_order_is_decided_in_this_method": false}, "notes_on_the_results": {"notes": ["Electrons, whose edge lies at the zone-boundary point k = (0.5, 0, −0.5): 11.5 mₑ at 5° from b, 17.6 at 16° from [111] and 57 at 18° from [10−1], with a harmonic mean of 18.6. Their density-of-states mass, that of one band with both spins which would hold as many carriers as all their valleys do, is 9.30 mₑ. At the edge's own wavevector, the next band of its spin lies 1.12 eV higher. Among the states within 0.1 eV of the edge, that vertical distance falls to about 1.05 eV. The other spin's edge lies about 1.08 eV higher.", "The valence band comes within 0.02 eV of its top at the zone-boundary point k = (0, 0.5, −0.5) too.", "The gap of these bands, 1.11 eV, is well under HSE06's, 2.60, but HSE06 can overstate the gaps of such compounds, so either may be the nearer.", "The remaining notes are on the crystal's structure and ground state.", "The crystal's relaxation moved far from the starting structure.", "The magnetic order is undecided, since the lowest states are too close to rank with confidence.", "The gap depends on the order: in r²SCAN+rVV10 and on the same k-points, another state, with opposed spins and no net moment, has a gap that is 0.06 eV wider."], "on_the_method": {"known_error": "We have no test on magnets or on bands as narrow as its electrons' and holes', whose masses depend strongly on the functional, and whose real carriers often hop as small polarons."}}, "run_times": {"this_property": ["r²SCAN+rVV10 single point with band energies, 6 runs (9 atoms, 144 k-points, spin-polarised): from 18 s (bands at 2 k-points) to 72 s (bands at 307 k-points) on 16 vCPUs (Intel Xeon), summing to 5.0 min.", "BoltzTraP2, band interpolation and Boltzmann transport (9 atoms, 6 bands, 566 irreducible k-points): 9 s on 4 vCPUs (Intel Xeon).", "Together these used 80 vCPU-minutes."]}}